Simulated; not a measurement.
{"formula": "Na2Ca3Cl8", "space_group": "C2/m", "property": "relaxed structure and formation energy", "method": {"name": "r²SCAN+rVV10", "program": "dft"}, "notes": ["A learned potential took the relaxation's first steps, and DFT finished it. No distortion of lower symmetry was looked for, except any that an order of spins or orbitals brings, so the crystal may be unstable against one.", "The hull is built from a list of measured and predicted phases of these elements, in the same method. Most of those were relaxed by a learned potential and then loosely by DFT, which in a few left the potential's cell as it was.", "A label such as Ca1 counts that element's sites, in the structure's order.", "The formation energy is relative to bcc Na, fcc Ca and Cl₂ molecules.", "Our list of phases has no other structure of this formula, so none was compared.", "The gap of a halide in r²SCAN+rVV10 is typically 25 to 35% too narrow, by our tests."], "structure": {"cell": {"a": 12.902, "b": 8.004, "c": 6.944, "beta": 96.79}, "sites": [["Na", "4i", 0.2881, 0, 0.9456], ["Ca", "2a", 0, 0, 0], ["Ca", "4h", 0, 0.2542, 0.5], ["Cl", "4i", 0.1135, 0, 0.3532], ["Cl", "4i", 0.3844, 0, 0.6274], ["Cl", "8j", 0.1233, 0.2306, 0.8511]], "relaxed_in": "r²SCAN+rVV10", "before_relaxation": {"source": "a calculated one from the Alexandria database", "space_group": "C2/m", "cell": {"a": 13.615, "b": 8.126, "c": 7.068, "beta": 101.22}, "sites": [["Na", "4i", 0.2872, 0, 0.9128], ["Ca", "2a", 0, 0, 0], ["Ca", "4h", 0, 0.2554, 0.5], ["Cl", "4i", 0.1066, 0, 0.3705], ["Cl", "4i", 0.389, 0, 0.6138], ["Cl", "8j", 0.1199, 0.2287, 0.8665]]}}, "values": {"formation_energy_eV_per_atom": -2.571, "energy_above_hull_meV_per_atom": 34, "cohesive_energy_eV_per_atom": 4.06, "band_gap_eV": 6.13, "gap_is_direct": false, "least_direct_gap_eV": 6.14, "density_g_per_cm3": 2.1, "volume_Å3_per_atom": 27.39, "magnetic_order": "none", "dimensions_of_bonding": 3, "is_polar": false, "nearest_neighbours_Å": {"Na–Cl": 2.66, "Ca–Cl": 2.68}, "neighbours": {"Na": "5 Cl (1 at 2.66, 2 at 2.75 and 2 at 2.83 Å) [NaCl₅ square pyramid]", "Ca1": "6 Cl (2 at 2.70 and 4 at 2.72 Å) [CaCl₆ octahedron, angles 85 to 95°]", "Ca2": "6 Cl (2 at 2.68, 2 at 2.76 and 2 at 2.77 Å) [CaCl₆ octahedron, angles 84 to 95°]", "Cl1": "3 Ca (1 at 2.70 and 2 at 2.77 Å)", "Cl2": "1 Na at 2.66 Å and 2 Ca at 2.68 Å", "Cl3": "2 Ca at 2.72 and 2.76 Å and 2 Na at 2.75 and 2.83 Å"}, "shortest_distances_of_other_pairs_Å": {"Na–Ca": 3.78, "Ca–Ca": 3.93}, "lowest_mixture_of_other_formulas": [{"formula": "CaCl2", "space_group": "Pbca", "share_of_atoms": 0.692, "formation_energy_eV_per_atom": -2.808, "structure_is_by_analogy": true}, {"formula": "NaCl", "space_group": "Fm-3m", "share_of_atoms": 0.308, "formation_energy_eV_per_atom": -2.147, "structure_is_from": "the Materials Project"}], "energy_above_that_mixture_meV_per_atom": 34}, "notes_on_the_results": {"notes": ["Through its 5 Cl, Na shares edges with 2 Na and 1 Ca, and corners with 8 Ca. Through its 6 Cl, Ca1 shares edges with 2 Na and 4 Ca, and corners with 4 Na. Through its 6 Cl, Ca2 shares edges with 4 Ca, and corners with 6 Na.", "The CaCl₂ in the mixture lies 10 meV per atom below a measured form, which is in space group Pnnm (COD 1011280).", "No moments survive from a start with parallel spins.", "The band gap is indirect, from a point near k = (0, 0.28, 0) to Γ. At their nearest, the two edges' k-points lie 0.22 Å⁻¹ apart. The least direct gap lies at Γ. Here k is in the reciprocal axes of the conventional cell."], "on_the_method": {"known_error": "On compounds with a large volume per atom in our tests, it missed measured formation enthalpies by 0.06 eV per atom and volumes by 1.7% on average. Its competing phases and elements may have used any of our builds. Put on one zero, their energies agreed within 0.13 meV per atom in nine of ten, but about one magnetic run in fifty ended in another state."}}, "run_times": {"relaxation_and_ground_state": ["The learned potential PET-MAD, first guess at the structure, which DFT may not use (13 atoms): 10 s on 4 vCPUs (Intel Xeon).", "r²SCAN+rVV10 single point (13 atoms, 30 k-points, spin-polarised): 45 s on 4 vCPUs (Intel Xeon).", "r²SCAN+rVV10 single point (13 atoms, 135 k-points): 5 s on 16 vCPUs (AMD EPYC).", "r²SCAN+rVV10 relaxation (13 atoms, 30 k-points, 7 steps): 20 s on 16 vCPUs (Intel Xeon).", "r²SCAN+rVV10 single point with band energies (13 atoms, 30 k-points, bands at 77 k-points): 12 s on 16 vCPUs (Intel Xeon).", "r²SCAN+rVV10 single point with band energies (13 atoms, 30 k-points, bands at 21 k-points): 19 s on 4 vCPUs (Intel Xeon).", "Together these used 15 vCPU-minutes."]}}